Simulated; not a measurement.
{"formula": "PbZrO3", "space_group": "P4mm", "property": "Raman spectrum", "method": {"name": "harmonic modes at Γ, from force constants, Born charges and Raman tensors by perturbation theory in r²SCAN, with Placzek's formula for a powder's areas at 532 nm and 300 K, off resonance", "program": "The DFT code, with our own scripts for the modes, their symmetries and their areas", "known_error": "In our tests on 40 insulators, half of 110 measured Raman lines were met within 1.4%, and nine in ten within 7%; none of those crystals had an imaginary mode at Γ."}, "notes": ["Strongest means of largest area. Widths aren't calculated, and a narrow line may stand taller.", "A mode whose frequency is imaginary or zero has no Raman strength.", "Only a few kinds of bond are examined in naming a mode's motion, so it may also stretch others.", "A negative frequency is an imaginary one.", "The vibrations are calculated without spin–orbit coupling, which can shift them with such heavy atoms.", "Stability away from Γ wasn't calculated.", "The remaining notes are on the crystal's structure and ground state.", "The gap in r²SCAN is typically 20 to 30% too narrow, by our tests.", "With spin–orbit coupling a gap in r²SCAN is usually too narrow, so it needn't be nearer the real one than the gap without."], "caution": "Some of these results are doubtful; see the notes after them.", "structure": {"cell": {"a": 4.134, "c": 4.281}, "sites": [["Pb", "1a", 0, 0, 0], ["Zr", "1b", 0.5, 0.5, 0.4279], ["O", "1b", 0.5, 0.5, 0.8878], ["O", "2c", 0.5, 0, 0.3483]], "relaxed_in": "r²SCAN", "starting_structure": "a calculated one from the Open Quantum Materials Database"}, "values": {"lines_allowed_by_symmetry": 8, "strongest_line_cm-1": null, "strongest_line_percent_of_area": null, "strongest_line_efficiency_1e-9_per_cm_per_sr": null, "total_efficiency_1e-9_per_cm_per_sr": null, "lines": [{"frequency_cm-1": -63, "symmetry": "E", "area_percent_of_strongest": null, "kinetic_energy_and_motion": "O 51%, Pb 34%"}, {"frequency_cm-1": 140, "symmetry": "A1", "area_percent_of_strongest": null, "kinetic_energy_and_motion": "Pb 40%, Zr 40%, O 20%"}, {"frequency_cm-1": 195, "symmetry": "E", "area_percent_of_strongest": null, "kinetic_energy_and_motion": "O 66%, Zr 31%"}, {"frequency_cm-1": 213, "symmetry": "E", "area_percent_of_strongest": null, "kinetic_energy_and_motion": "O 73%, Zr 24%"}, {"frequency_cm-1": 267, "symmetry": "B1", "area_percent_of_strongest": null, "kinetic_energy_and_motion": "O 100%"}, {"frequency_cm-1": 280, "symmetry": "A1", "area_percent_of_strongest": null, "kinetic_energy_and_motion": "O 71%, Zr 29%"}, {"frequency_cm-1": 536, "symmetry": "E", "area_percent_of_strongest": null, "kinetic_energy_and_motion": "O 96%; stretches Zr–O"}, {"frequency_cm-1": 556, "symmetry": "A1", "area_percent_of_strongest": null, "kinetic_energy_and_motion": "O 95%; stretches Zr–O"}], "optical_modes_by_where_symmetry_allows_them": {"Raman": "B1", "Raman and infrared": "3A1 + 4E"}, "mean_electronic_permittivity": 5.55}, "measured": ["Measured on PbZrO3 (Pbam): electronic permittivity 4.8."], "ground_state": {"method": "r²SCAN", "program": "dft", "energy_above_hull_meV_per_atom": 48, "magnetic_order": "none"}, "notes_on_the_results": {"notes": ["By the unsettled areas, the line of largest area above 50 cm⁻¹, at 140 cm⁻¹ and of symmetry A1, has an efficiency of 381 × 10⁻⁹ per cm and steradian, and 29% of the area of all the transverse lines above 50 cm⁻¹. Together, they have 1296 × 10⁻⁹ per cm and steradian.", "The line at 213 cm⁻¹ is 83% as strong as the strongest, so a small error could make them change places.", "No strongest line or area counts as a value, since the structure is unstable as calculated.", "For the three strongest lines by the unsettled areas, the sites with at least 15% of the kinetic energy are: Pb (40%) and Zr (40%) in the A1 line at 140 cm⁻¹; O1 (67%) and Zr (24%) in the E line at 213 cm⁻¹; O2 (93%) in the E line at 536 cm⁻¹. An element's sites are numbered in the structure's order.", "An imaginary frequency means that in r²SCAN the crystal would distort along that vibration. Moving the atoms along the vibration at 63i cm⁻¹ would lower the space group to Cm or Pm, or further, depending on how its components are combined.", "Polar modes are given at their transverse frequencies, with only the Raman area that is scattered within about 15 cm⁻¹ of those. Their longitudinal and oblique waves scatter at other frequencies, up to 700 cm⁻¹, and are left out of the lines, the total and the shares.", "The remaining notes are on the crystal's structure and ground state.", "Another structure of this formula, a measured one (COD 2003071) in space group Pbam, lies 14 meV per atom below the crystal."]}, "run_times": {"this_property": ["r²SCAN DFPT Γ-point phonons, permittivity and Born charges with their ground state (5 atoms, 128 k-points, further k-points of its own for the field's response): 22 s on 4 vCPUs (AMD EPYC).", "r²SCAN DFPT Raman tensors and χ⁽²⁾ with their ground state (5 atoms, 4×4×4 k-mesh, 8×8×8 k-mesh for the density and further k-points of its own for the field's response): 41 s on 16 vCPUs (AMD EPYC).", "Together these used 12 vCPU-minutes."]}}